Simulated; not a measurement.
{"formula": "Na3H2F", "space_group": "C2/c", "property": "spin–orbit splittings at the band edges", "method": {"name": "r²SCAN with spin–orbit coupling", "program": "dft", "known_error": "In our tests on 11 semiconductors with no atom heavier than tellurium, r²SCAN's split-off energies were typically 5% under the measured ones (in Carrier and Wei, arXiv:cond-mat/0403409), while its gaps are usually too narrow, and its spin splittings have had only one test against measurement (Sakano et al., arXiv:1205.3005)."}, "notes": ["The bands, and so the gap, were made self-consistent with spin–orbit coupling, with no atom moved.", "The crystal has an inversion, which with time reversal keeps every level twofold, so no band's spins are split.", "Coordinates of k are in the reciprocal axes of the conventional cell.", "The remaining notes are on the crystal's structure and ground state.", "The gap in r²SCAN is typically 20 to 30% too narrow, by our tests."], "structure": {"cell": {"a": 5.786, "b": 9.995, "c": 5.777, "beta": 109.65}, "sites": [["Na", "4c", 0.25, 0.25, 0], ["Na", "8f", 0.2431, 0.0809, 0.5029], ["H", "4e", 0, 0.2489, 0.25], ["H", "4e", 0, 0.5831, 0.25], ["F", "4e", 0, 0.9171, 0.25]], "relaxed_in": "r²SCAN", "starting_structure": "a calculated one from the Alexandria database"}, "values": {"r²SCAN_gap_without_the_coupling_eV": 4.64, "r²SCAN_gap_with_the_coupling_eV": 4.64, "valence_top_at": "near k = (0, 0.4, 0.01)", "conduction_bottom_at": "near k = (0.71, 0, −0.25)", "valence_spin_splitting_meV": 0, "valence_spin_splitting_coefficient_α_eV_Å": 0, "conduction_spin_splitting_meV": 0, "conduction_spin_splitting_coefficient_α_eV_Å": 0}, "ground_state": {"method": "r²SCAN", "program": "dft", "energy_above_hull_meV_per_atom": 6, "magnetic_order": "none"}, "notes_on_the_results": {"notes": ["Without the coupling, neither edge is a threefold level that lies clear of the other bands, so no split-off energy is given."]}, "run_times": {"this_property": ["r²SCAN+SOC single point with band energies (12 atoms, 63 k-points, with a search for the band edges over many further k-points): 12 s on 16 vCPUs (Intel Xeon)."]}}